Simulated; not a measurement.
{"formula": "PbTiO3", "space_group": "P4mm", "property": "a dopant's or impurity's charge states, levels and formation energy", "of": {"defect": "W on Ti's site"}, "series": ["Guests on Ti's site in PbTiO3 (P4mm)", "W on Ti's site in different crystals"], "results": {"r²SCAN": {"method": {"name": "r²SCAN supercell at one k-point, searched from several starting structures in PBEsol, corrected for its size, and set against HSE06's band edges, with the energies of the states that are stable or nearly so from a larger supercell of 115 atoms", "program": "VASP 6.6.1 for the supercells and the alignment of the band edges, and our DFT code for the host's permittivities, gap in HSE06 and competing phases, with our own scripts for the search, the relaxations and the size correction", "known_error": "As it's run here, against 33 measured levels of 4d and 5d metals on a site (21 in Si or Ge), this method was 0.18 eV off on average, or 14% of the gap (35% at worst), and mostly too high, where guessing mid-gap is 26% off. Any that it didn't find in the gap (5) count as at its edge. That passed our mark. The tests of the method as it's run here weren't blind: the calculation, and our rules for which values count, were refined after results on those cases had been seen, though nothing was fitted to them. Formation energies were checked only for 8 interstitial 3d metals in Si, and were 0.43 eV (16%) from measured ones on average, and mostly too low.", "formation_energies": "They are VASP's, all lowered by 0.25 eV, which is our DFT code's difference from it on single points at a charge of +2, each with its own elements. That is because VASP's PAW files here are lighter."}, "values": {"host_band_gap_in_HSE06_eV": 3.06, "stable_charges": [2, 1], "further_charges_may_be_stable": true, "transition_levels": [{"charges": "+2/+1", "above_valence_band_eV": null, "below_conduction_band_eV": null}], "formation_energy_with_fermi_level_at_valence_band_top_eV": {"+2": -3.31, "+1": null}, "formation_energy_with_fermi_level_in_mid_gap_eV": -0.25, "growth_for_these_energies": {"favours_the_defect": "most", "chemical_potentials_from_elements_at_0_K_eV": {"W": -1.73, "Ti": -4.66}, "in_equilibrium_with": ["elemental Pb", "solid PbWO₄ from the Materials Project", "solid PbTi₃O₇ from the Materials Project"]}, "unpaired_electrons": {"+2": 0, "+1": 1}}, "bader_charges": {"method": "Bader's partition of r²SCAN's density in our DFT code, on VASP's structures and spins, in units of e. They are usually much smaller than formal charges.", "by_the_cell's_charge": {"+2": {"guest": 3.11, "atom_that_it_replaces": 2.28, "nearest_neighbours": [{"element": "O", "count": 5, "mean_charge": -1.19, "in_the_perfect_crystal": -1.25}]}}}, "second_code": {"method": "Our DFT code repeated the stable states in r²SCAN as single points on VASP's structures and spins, with its own PAW files and its own energies of the elements. It then searched each for a lower electronic state, with the spin free and the atoms held. The structures, the band edges, any change in a larger supercell and any hydrogen-like estimate are taken from the first calculation, so those aren't checked. For a localised carrier only the closed shell at its structure was repeated, since its energy is taken from that.", "formation_energy_from_the_elements_in_mid_gap": {"VASP_eV": 2.93, "dft_eV": 2.68, "difference_as_percent": -8.5}, "search_by_charge": {"+2": "It found no state more than 0.05 eV lower."}}}, "HSE06": {"method": {"name": "HSE06 supercell at one k-point, with the atoms relaxed from where r²SCAN left them after a search in PBEsol, and corrected for its size, with r²SCAN's changes of energy in a larger supercell of 115 atoms", "program": "Our DFT code, after the semilocal runs in VASP 6.6.1, with our own scripts for the search, the relaxations and the size correction", "known_error": "As it's run here, against 33 measured levels of 4d and 5d metals on a site (21 in Si or Ge), this method was 0.12 eV off on average, or 10% of the gap (32% at worst), and mostly too high, where guessing mid-gap is 26% off. Any that it didn't find in the gap (6) count as at its edge. That passed our mark. The tests of the method as it's run here weren't blind: the calculation, and our rules for which values count, were refined after results on those cases had been seen, though nothing was fitted to them."}, "values": {"host_band_gap_eV": 3.12, "stable_charges": [2, 1, 0], "further_charges_may_be_stable": true, "transition_levels": [{"charges": "+2/+1", "above_valence_band_eV": 2.35, "below_conduction_band_eV": 0.77}, {"charges": "+1/0", "above_valence_band_eV": 3.0, "below_conduction_band_eV": 0.12, "doubt": "One of its states may have a widely spread carrier, so it is less sure"}], "capture_of_a_carrier": {"charge_before": 1, "captures": "hole", "zero_phonon_line_eV": 2.35, "relaxation_energy_eV": 0.84, "mean_phonon_energy_meV": 87, "huang_rhys_factor": 9.7, "classical_barrier_to_nonradiative_capture_eV": 0.68, "emission_peak_if_radiative_eV": 1.51, "emission_width_at_300_K_eV": 0.66}}}, "DD-RSH-CAM": {"method": {"name": "DD-RSH-CAM supercell at one k-point, with the atoms relaxed from where r²SCAN left them after a search in PBEsol, and corrected for its size, with r²SCAN's changes of energy in a larger supercell of 115 atoms", "program": "Our DFT code, after the semilocal runs in VASP 6.6.1, with our own scripts for the search, the relaxations and the size correction", "known_error": "As it's run here, against 31 measured levels of 4d and 5d metals on a site (21 in Si or Ge), this method was 0.17 eV off on average, or 13% of the gap (32% at worst), and mostly too high, where guessing mid-gap is 25% off. Any that it didn't find in the gap (6) count as at its edge. That passed our mark. It gave no value for 2 more. The tests of the method as it's run here weren't blind: the calculation, and our rules for which values count, were refined after results on those cases had been seen, though nothing was fitted to them."}, "values": {"host_band_gap_eV": 3.86, "stable_charges": [2, 1, 0], "further_charges_may_be_stable": true, "transition_levels": [{"charges": "+2/+1", "above_valence_band_eV": 2.48, "below_conduction_band_eV": 1.38}, {"charges": "+1/0", "above_valence_band_eV": 3.48, "below_conduction_band_eV": 0.38}], "capture_of_a_carrier": {"charge_before": 1, "captures": "hole", "zero_phonon_line_eV": 2.48, "relaxation_energy_eV": 0.97, "mean_phonon_energy_meV": 88, "huang_rhys_factor": 11.1, "classical_barrier_to_nonradiative_capture_eV": 0.58, "emission_peak_if_radiative_eV": 1.5, "emission_width_at_300_K_eV": 0.71}}}}, "agreement": "The functionals r²SCAN, HSE06 and DD-RSH-CAM agree that this defect can turn positive (a donor level), but not on its charges: in r²SCAN it is stable at a charge of +2 and +1; in HSE06 and DD-RSH-CAM at +2, +1 and 0. A level counts here however deep it is, and needn't dope the crystal. In r²SCAN a state at a disputed charge isn't counted, so that difference may not be real. Further charges may be stable in each. Of the levels that can be compared, (+2/+1) differs most: HSE06 and DD-RSH-CAM put it 75% and 64% of the way up their gaps, and differ by 11% of the gap. Levels that aren't settled in r²SCAN are left out of this comparison, and may differ more. These results aren't independent: the hybrids start from r²SCAN's structures and spins, or from each other's, and try no other charge, and r²SCAN takes HSE06's band edges.", "formation_energy_from_the_elements_in_mid_gap": {"about": "The guest comes from its element at 0 K, and any atom that it replaces returns to its own, so no compound limits their chemical potentials. The Fermi level is in the middle of HSE06's gap, and each method has its own lowest charge there. The elements have r²SCAN's structures and magnetic orders in each method, but for weak moments and moves worth under 0.05 eV, and any change that r²SCAN found in a larger supercell is added in each. Unless it's noted otherwise, the r²SCAN and rev-vdW-DF2 values are VASP's, shifted by our DFT code's difference from it on single points in r²SCAN. The HSE06 value comes from the same code and supercells as its levels, with no dispersion forces. The rev-vdW-DF2 value comes from single points in VASP on r²SCAN's structures and spins, at each charge within 0.5 eV of the lowest in r²SCAN. HSE06's and rev-vdW-DF2's formation energies haven't been checked against measurements. HSE06's value rests on elemental Ti and W, and a hybrid is poorly suited to a metal with partly filled d bands. The shift of VASP's values is 0.25 eV downwards.", "r²SCAN": {"program": "VASP, shifted towards our DFT code", "charge": 2, "energy_eV": 2.68}, "HSE06": {"program": "our DFT code", "charge": 2, "energy_eV": 2.9, "by_charge_with_fermi_level_at_valence_band_top_eV": {"+2": -0.21, "+1": 2.14, "0": 5.13}}, "rev-vdW-DF2": {"program": "VASP, shifted towards our DFT code", "charge": 2, "energy_eV": 2.67}, "agreement": {"on_the_sign": "they agree", "spread_eV": 0.23, "spread_as_percent_of_the_mean_size": 8}}, "explaining_quantities": {"about": "These are for the first supercell, and the charges that came out stable, except those whose energy is only an estimate. Each functional relaxes from the last one's structure, and stops once it's predicted to gain under 8 meV more (16 in r²SCAN, after its first step), so distances may be a few hundredths of an Å off its own minimum, or still the last one's. One k-point can split bonds that should be equal, by as much as 6% for a soft centre in a narrow gap, and so a splitting of that size doesn't show a real distortion. A guest's move off its site may be false too. Orbitals are Kohn–Sham ones at the supercell's one k-point, which misses the band edges, and count from that functional's own valence-band top with no correction for the cell's charge, so they aren't transition levels. The nearest atoms needn't all be bonded.", "host_band_edges_on_r²SCAN's_structure_with_the_mean_potentials_aligned": {"r²SCAN": {"valence_band_top_eV": 0.0, "conduction_band_bottom_eV": 2.14}, "HSE06": {"valence_band_top_eV": -0.37, "conduction_band_bottom_eV": 2.69}}, "host_static_permittivity_in_r²SCAN_principal_values": [16.8, 52.2, 52.2], "r²SCAN": {"moments_and_shares": "within VASP's atomic spheres", "nearest_atoms_of_the_replaced_atom_Å": {"O": [1.76, 1.97, 1.97, 1.97, 1.97]}, "by_charge": {"+2": {"nearest_atoms_Å": {"O": [1.76, 1.91, 1.91, 1.91, 1.91]}, "guest_off_its_site_Å": 0.18, "largest_move_of_a_host_atom_Å": 0.18, "the_cell's_moment_μB": 0, "highest_filled_orbital": {"eV": -0.55, "percent_on_the_guest": 0}, "lowest_empty_orbital": {"eV": 1.97, "percent_on_the_guest": 17}}, "+1": {"is_settled": false, "nearest_atoms_Å": {"O": [1.76, 1.95, 1.95, 1.95, 1.95]}, "guest_off_its_site_Å": 0.17, "largest_move_of_a_host_atom_Å": 0.17, "percent_of_the_trapped_carrier_on_the_guest": 45}}}, "HSE06": {"moments_and_shares": "Hirshfeld's and Voronoi's, in our DFT code", "nearest_atoms_of_the_replaced_atom_Å": {"O": [1.72, 1.98, 1.98, 1.98, 1.98]}, "by_charge": {"+2": {"nearest_atoms_Å": {"O": [1.75, 1.9, 1.9, 1.9, 1.9]}, "guest_off_its_site_Å": 0.18, "largest_move_of_a_host_atom_Å": 0.19, "the_cell's_moment_μB": 0, "highest_filled_orbital": {"eV": -0.57, "percent_on_the_guest": 0}, "lowest_empty_orbital": {"eV": 2.92, "percent_on_the_guest": 18}}, "+1": {"nearest_atoms_Å": {"O": [1.74, 1.97, 1.97, 1.97, 1.97]}, "guest_off_its_site_Å": 0.13, "largest_move_of_a_host_atom_Å": 0.16, "the_cell's_moment_μB": 1, "moment_on_the_guest_μB": 0.65, "highest_filled_orbital": {"eV": 1.75, "percent_on_the_guest": 47}, "lowest_empty_orbital": {"eV": 3.11, "percent_on_the_guest": 6}}, "0": {"nearest_atoms_Å": {"O": [1.75, 1.97, 1.97, 1.97, 1.97]}, "guest_off_its_site_Å": 0.15, "largest_move_of_a_host_atom_Å": 0.18, "the_cell's_moment_μB": 0, "highest_filled_orbital": {"eV": 2.52, "percent_on_the_guest": 30}, "lowest_empty_orbital": {"eV": 3.51, "percent_on_the_guest": 14}}}}, "DD-RSH-CAM": {"moments_and_shares": "Hirshfeld's and Voronoi's, in our DFT code", "nearest_atoms_of_the_replaced_atom_Å": {"O": [1.71, 1.98, 1.98, 1.98, 1.98]}, "by_charge": {"+2": {"nearest_atoms_Å": {"O": [1.73, 1.9, 1.9, 1.9, 1.9]}, "guest_off_its_site_Å": 0.19, "largest_move_of_a_host_atom_Å": 0.2, "the_cell's_moment_μB": 0, "highest_filled_orbital": {"eV": -0.55, "percent_on_the_guest": 0}, "lowest_empty_orbital": {"eV": 3.54, "percent_on_the_guest": 27}}, "+1": {"nearest_atoms_Å": {"O": [1.73, 1.98, 1.98, 1.98, 1.98]}, "guest_off_its_site_Å": 0.14, "largest_move_of_a_host_atom_Å": 0.15, "the_cell's_moment_μB": 1, "moment_on_the_guest_μB": 0.72, "highest_filled_orbital": {"eV": 1.47, "percent_on_the_guest": 51}, "lowest_empty_orbital": {"eV": 3.83, "percent_on_the_guest": 8}}, "0": {"nearest_atoms_Å": {"O": [1.72, 2.01, 2.01, 2.01, 2.01]}, "guest_off_its_site_Å": 0.1, "largest_move_of_a_host_atom_Å": 0.17, "the_cell's_moment_μB": 0, "highest_filled_orbital": {"eV": 2.55, "percent_on_the_guest": 45}, "lowest_empty_orbital": {"eV": 4.16, "percent_on_the_guest": 8}}}}}, "structure": {"host": {"relaxed_in": "r²SCAN", "relaxed_by": "our DFT code", "cell": {"a": 3.842, "c": 4.483}, "sites": [["Pb", "1a", 0, 0, 0], ["Ti", "1b", 0.5, 0.5, 0.4515], ["O", "1b", 0.5, 0.5, 0.8398], ["O", "2c", 0.5, 0, 0.3487]], "starting_structure": "a measured one from the Crystallography Open Database"}, "defect_in_r²SCAN": {"supercell_vectors_Å": [[7.685, -3.842, 4.483], [3.842, 7.685, -4.483], [-3.842, 7.685, 4.483]], "the_16_nearest_atoms_from_the_guest_by_charge_Å": {"+2": [["O", 0.01, 0.0, 1.76], ["O", 1.88, -0.01, -0.33], ["O", 0.0, 1.88, -0.32], ["O", -1.88, -0.01, -0.3], ["O", 0.0, -1.88, -0.31], ["O", 0.0, 0.0, -2.38], ["Pb", -2.02, -2.02, -1.95], ["Pb", 2.01, 2.01, -1.97], ["Pb", -2.03, 2.02, -1.96], ["Pb", 2.03, -2.02, -1.96], ["Pb", -1.95, 1.92, 2.63], ["Pb", 1.93, -1.95, 2.63], ["Pb", -1.96, -1.93, 2.62], ["Pb", 1.96, 1.96, 2.67], ["Ti", -0.01, 3.87, 0.14], ["Ti", 0.0, -3.88, 0.14]], "+1, not settled": [["O", 0.02, 0.01, 1.76], ["O", 0.0, 1.92, -0.34], ["O", 1.92, -0.01, -0.35], ["O", -1.92, 0.0, -0.33], ["O", -0.01, -1.92, -0.33], ["O", -0.01, -0.01, -2.4], ["Pb", -2.01, -2.01, -1.93], ["Pb", 2.01, 2.01, -1.97], ["Pb", 2.03, -2.02, -1.95], ["Pb", -2.03, 2.02, -1.95], ["Pb", 1.93, -1.94, 2.62], ["Pb", -1.96, 1.92, 2.63], ["Pb", -1.97, -1.93, 2.62], ["Ti", -0.01, 3.84, 0.12], ["Pb", 1.96, 1.96, 2.66], ["Ti", -0.01, -3.85, 0.12]]}}}, "notes": {"on all the methods": ["Charges from +2 to 0 were calculated, in a supercell of 60 atoms whose images lie 9.7 Å apart. There, at one mean-value k-point, away from Γ, VASP relaxed 31 defect structures with PBEsol, and then, with r²SCAN, the best at each charge that the defect held. A relaxation stops, often at its first step in the second functional, once it is predicted to gain under 4 meV more in the first or 8 meV in the second (16 after its first step), and that gain is counted. One that runs out of steps may have up to 50 meV left. The size correction (after Kumagai and Oba) uses a static permittivity of 17 to 52 by axis. Of the structures in PBEsol, 20 began from random distortions, at charges of +2, +1 and 0. Where PBEsol left other forms near the best there, the lowest few were relaxed in r²SCAN too. That stage found no clearly lower state that is counted.", "Only the nearest neighbours are listed, so longer bonds may be left out.", "Every value leaves out spin–orbit coupling, which in r²SCAN narrows the host's gap by 0.02 eV (1%). It is strong in the 5d shell of W, so any level or spin that involves that shell is less sure.", "The host was relaxed with its symmetry kept. On a coarser k-mesh that both codes took, VASP's gap with the supercell's PAW files differs from our DFT code's in HSE06 by −0.065 eV (−2.1%), and in DD-RSH-CAM by −0.062 eV (−1.7%). The conduction-band bottom is set by our DFT code's gap, so depths below it from VASP's cells would change by as much against VASP's own.", "DD-RSH-CAM's share of exact exchange comes from the electronic permittivity in r²SCAN, and wasn't made self-consistent. Fitted to the screening in the random-phase approximation on r²SCAN's bands, its inverse range is 1.40 Å⁻¹.", "The search can still miss a lower structure. In 91 settled defects of a random sample, twelve further random starting structures at each charge that they held lowered the least energy at some Fermi level by over 0.1 eV in 11, in r²SCAN's first supercell. The median of those falls was 0.4 eV (17% of the gap), and the largest 1.9 eV. Counting unstable charges too, 27 of 424 states fell by over 0.1 eV. This record's values include no such further random structures.", "To scale any error here, 0.1 eV is 3.3% of this crystal's gap in HSE06. The tests and other runs of ours that the methods' notes cite mostly used earlier builds of the programs."], "on r²SCAN": ["Aligned by the mean electrostatic potential, HSE06's valence-band top lies 0.37 eV below r²SCAN's, and its conduction-band bottom 0.55 eV above r²SCAN's, whose gap is 2.14 eV with the supercell's settings. Unless it is said below, a deep level stays put while those edges move, so its depth changes by that edge's shift.", "With r²SCAN, VASP also relaxed the states that are stable or nearly so in a larger supercell, of 115 atoms whose images lie 12.2 Å apart, and corrected them likewise. That changed their energies by +0.01 eV at +2 and 0.00 eV at +1 with the electron trapped. The results include those changes, while the structures are the first cell's. Any other charge takes the change of the nearest one that was repeated without a trapped carrier. Counting from the valence-band top, the first cell alone gave (+2/+1) at 2.44 eV; (+1/0) not settled. Not all of that is settled.", "It isn't known whether the defect can turn negative.", "At a charge of +2, it has 5 O at 1.76 to 1.91 Å, where Ti had 5 O at 1.74 to 1.98 Å. At a charge of +1 the defect has the localised electron. 45% of its orbital is on one W, with 26% in all on four Ti nearby. The W's 6 bonds to O, of 1.76 to 2.38 Å, lengthen by between 0.00 and 0.04 Å.", "The following capture's numbers are only for information, and aren't settled, since the energy of one of its two charges isn't. At a charge of +1 the defect can capture a hole from the valence-band top, which frees 2.42 eV. The atoms then move, by 0.9 amu^½ Å in mass-weighted distance, and give 0.64 eV to phonons, so the emission peaks at 1.78 eV. That relaxation includes its change of +0.11 eV from the first supercell to the larger one in r²SCAN. Of the first supercell's 0.53 eV, 0.31 eV is the correction for the cell's size, mostly for the ions' polarisation beyond it. The motion and its forces are only those within the cell. By the forces that set off that motion, the phonons' mean energy is 85 meV, and so the Huang–Rhys factor is 7.5. That makes the band 0.55 eV wide at half its height in the cold, and 0.57 eV at 300 K. The two states' parabolas cross 1.2 eV up, which is the classical barrier to capture without light. Any error in HSE06's gap passes into these energies.", "Where W has a partly filled d or f shell, its levels are less sure, since r²SCAN misplaces such a shell.", "These further numbers aren't settled. A state at a charge of 0 isn't counted, since this method can't put a further, loosely held electron on the same footing as the trapped first one. If it is counted, then by r²SCAN's own states, at +2, +1 and 0, without the trapped one, (+1/0) lies 0.08 eV below the conduction-band bottom. A carrier in a wide orbital is counted from its band edge there, and moves with it from r²SCAN to HSE06. The energy of so spread an electron depends on the cell. At its one k-point, the perfect crystal's lowest empty level lies 0.00 eV above the conduction-band bottom.", "At a charge of +1 the electron is loosely trapped. In our tests such ones came out up to 1.1 eV deeper than in HSE06, so that charge's energy and levels aren't settled. Whether a charge more negative than +1 is stable isn't known, since that turns on an energy that this method can't give.", "These numbers aren't settled, and are only for information. With the Fermi level at the valence-band top, the formation energy came out at −0.89 eV at a charge of +1 and 2.16 eV or less at 0. A bound isn't a run's energy, but that of the next charge with a weakly bound carrier added. A localised carrier's energy is from an orbital of the distorted cell without it, and moves with its band edge from r²SCAN to HSE06. Counted from the valence-band top, the runs put the level (+2/+1) at 2.42 eV.", "O₂ is taken as no richer than at 1000 K and 1 bar, and all else is at 0 K. With the Fermi level less than 1.65 eV above the valence-band top its energy is below zero, so it would form until it had pushed the Fermi level back.", "In such a compound of Pb and Ti, HSE06's gap may be too wide as well as too narrow, and the levels' depths err with it. The edges' error also passes into the formation energies of charged states, and of those with a shallow or localised carrier.", "The chemical potentials rest on energies at 0 K in r²SCAN, by our DFT code, of the elements, the host and any competing phases, each relaxed within its symmetry and searched for lower magnetic states in small cells. Those phases were picked from lists of known and predicted crystals by earlier calculations and learned potentials' estimates, so one may have been missed. Unmeasured cells that seem to be only the host with a little of the guest weren't counted."], "on HSE06": ["Our DFT code then relaxed the perfect cell and four of the defect's structures in HSE06, on the same lattice. The perfect cell's atoms moved by up to 0.04 Å, which gained 0.22 eV, and the defect's structures were given the same moves beforehand. The valence-band top and the gap of 3.12 eV are HSE06's by our DFT code for the crystal's own cell, whose atoms were relaxed likewise, but on a k-mesh and with its symmetry kept. That widened the gap by 0.06 eV.", "A carrier that is widely spread in r²SCAN isn't shown to be localised in the hybrid. Such an electron's level is less sure, and for interstitial 3d metals in Si has come out too shallow.", "At each structure's end our DFT code searched for a lower electronic state, with the net spin free. The atoms were held in that search, so it can miss a state that is lower only once they have moved. At a charge of 0 it found a state 0.08 eV lower, with a net moment of 0.0 μB, which isn't counted, since a carrier is in a band or a wide orbital there, which gains too much by exchange with itself in so small a cell.", "With r²SCAN, VASP also relaxed the states that are stable or nearly so in a larger supercell, of 115 atoms whose images lie 12.2 Å apart, and corrected them likewise. That changed their energies by +0.01 eV at +2 and 0.00 eV at +1. HSE06 wasn't run in that cell, and its energies at those charges are given the same changes. Any other charge takes the change of the nearest one that was repeated without a trapped carrier. Where its own electron is spread and not trapped, that state takes the change of the one without it.", "As the Fermi level rises through the gap, the defect's charge goes from +2 to +1, then 0. (+2/+1) lies 2.35 eV above the valence-band top and 0.77 eV below the conduction-band bottom. (+1/0) lies 3.00 eV above the valence-band top and 0.12 eV below the conduction-band bottom. No negative state was found to be stable in the gap.", "Counting from the valence-band top, the study from r²SCAN's energies, in HSE06's gap of 3.06 eV on r²SCAN's structure, has (+2/+1) at 2.42 eV; (+1/0) not settled. That study's energy at a charge of +1 isn't plain r²SCAN's, whose self-interaction tends to spread a carrier. The trapped electron's energy is taken from its orbital, as calculated in the same structure without that carrier. Not all of that study's levels are settled.", "At a charge of +2, it has 5 O at 1.75 to 1.90 Å, where Ti had 5 O at 1.70 to 1.98 Å. At a charge of +1, with one unpaired electron and 62% of the atoms' spin on one W, it has 5 O at 1.74 to 1.97 Å, where Ti had 5 O at 1.70 to 1.98 Å. At a charge of 0, it has 5 O at 1.75 to 1.97 Å, where Ti had 5 O at 1.70 to 1.98 Å.", "The defect's own relaxation in HSE06 gained 0.02 eV at +2, 0.04 eV at +1 and 0.06 eV at 0. With self-interaction taken out, the study in r²SCAN traps an electron 0.64 eV from the conduction-band bottom, at a charge of +1. Methods can differ by half an eV or more on such a carrier, even on one structure.", "At a charge of +1 the defect can capture a hole from the valence-band top, which frees 2.35 eV. The atoms then move, by 1.4 amu^½ Å in mass-weighted distance, and give 0.84 eV to phonons, so the emission peaks at 1.51 eV. Of that relaxation, 0.34 eV is the correction for the cell's size, mostly for the ions' polarisation beyond it. The motion and its forces are only those within the cell. By the forces that set off that motion, the phonons' mean energy is 87 meV, and so the Huang–Rhys factor is 9.7. That makes the band 0.63 eV wide at half its height in the cold, and 0.66 eV at 300 K. The two states' parabolas cross 0.68 eV up, which is the classical barrier to capture without light. Any error in HSE06's gap passes into these energies. Stiff modes rule the phonons' mean energy, so the Huang–Rhys factor is a lower bound. This isn't the light of a transition within W's own d or f shells, which wasn't calculated. This hybrid's light, as it's calculated here, wasn't checked against measurement.", "Where W has a partly filled d or f shell, its levels are less sure, since its starting structures and spins come from semilocal functionals, and a hybrid too can misplace such a shell. No run was made at a negative charge, since the search stops where PBEsol shows no level of the defect's own for more electrons, so such a state isn't ruled out.", "In such a compound of Pb and Ti, HSE06's gap may be too wide as well as too narrow, and the levels' depths err with it."], "on DD-RSH-CAM": ["Our DFT code then relaxed the perfect cell and four of the defect's structures in DD-RSH-CAM, on the same lattice. The perfect cell's atoms moved by up to 0.05 Å, which gained 0.43 eV, and the defect's structures were given the same moves beforehand. The valence-band top and the gap of 3.86 eV are DD-RSH-CAM's by our DFT code for the crystal's own cell, whose atoms were relaxed likewise, but on a k-mesh and with its symmetry kept. That widened the gap by 0.10 eV. DD-RSH-CAM's share of exact exchange falls from 100% at short range to 17% at long range, which is the inverse of the crystal's electronic permittivity, and is half way between at 0.3 Å. Where a band edge is made of d levels whose shell isn't full, DD-RSH-CAM's gap can be far too wide: by 1 to 3 eV in the monoxides from MnO to NiO (Liu et al., 2020, J. Phys.: Condens. Matter 32, 015502). In our tests it is 0.7 eV too wide in TiO₂, whose shell is empty, and in LiCoO₂, whose cobalt has no moment, it is 6.5 eV where HSE06 gives 4.2.", "At each structure's end our DFT code searched for a lower electronic state, with the net spin free. The atoms were held in that search, so it can miss a state that is lower only once they have moved. For the states that count it found none more than 0.03 eV lower.", "With r²SCAN, VASP also relaxed the states that are stable or nearly so in a larger supercell, of 115 atoms whose images lie 12.2 Å apart, and corrected them likewise. That changed their energies by +0.01 eV at +2 and 0.00 eV at +1. DD-RSH-CAM wasn't run in that cell, and its energies at those charges are given the same changes. Any other charge takes the change of the nearest one that was repeated without a trapped carrier. Where its own electron is spread and not trapped, that state takes the change of the one without it.", "As the Fermi level rises through the gap, the defect's charge goes from +2 to +1, then 0. (+2/+1) lies 2.48 eV above the valence-band top and 1.38 eV below the conduction-band bottom. (+1/0) lies 3.48 eV above the valence-band top and 0.38 eV below the conduction-band bottom. No negative state was found to be stable in the gap.", "Counting from the valence-band top, the study from r²SCAN's energies, in HSE06's gap of 3.1 eV, has (+2/+1) at 2.42 eV; (+1/0) not settled. That puts (+2/+1) 0.64 eV below HSE06's conduction-band bottom. That study's energy at a charge of +1 isn't plain r²SCAN's, whose self-interaction tends to spread a carrier. The trapped electron's energy is taken from its orbital, as calculated in the same structure without that carrier. Not all of that study's levels are settled.", "At a charge of +2, it has 5 O at 1.73 to 1.90 Å, where Ti had 5 O at 1.69 to 1.98 Å. At a charge of +1, with one unpaired electron and 68% of the atoms' spin on one W, it has 5 O at 1.73 to 1.98 Å, where Ti had 5 O at 1.69 to 1.98 Å. At a charge of 0, it has 5 O at 1.72 to 2.01 Å, where Ti had 5 O at 1.69 to 1.98 Å.", "The defect's own relaxation in DD-RSH-CAM gained 0.03 eV at +2, 0.07 eV at +1 and 0.20 eV at 0. With self-interaction taken out, the study in r²SCAN traps an electron 0.64 eV from the conduction-band bottom, at a charge of +1. Methods can differ by half an eV or more on such a carrier, even on one structure.", "At a charge of +1 the defect can capture a hole from the valence-band top, which frees 2.48 eV. The atoms then move, by 1.7 amu^½ Å in mass-weighted distance, and give 0.97 eV to phonons, so the emission peaks at 1.50 eV. Of that relaxation, 0.34 eV is the correction for the cell's size, mostly for the ions' polarisation beyond it. The motion and its forces are only those within the cell. By the forces that set off that motion, the phonons' mean energy is 88 meV, and so the Huang–Rhys factor is 11. That makes the band 0.69 eV wide at half its height in the cold, and 0.71 eV at 300 K. The two states' parabolas cross 0.58 eV up, which is the classical barrier to capture without light. Any error in DD-RSH-CAM's gap passes into these energies. Stiff modes rule the phonons' mean energy, so the Huang–Rhys factor is a lower bound. This isn't the light of a transition within W's own d or f shells, which wasn't calculated. This hybrid's light, as it's calculated here, wasn't checked against measurement.", "Where W has a partly filled d or f shell, its levels are less sure, since its starting structures and spins come from semilocal functionals, and a hybrid too can misplace such a shell. No run was made at a negative charge, since the search stops where PBEsol shows no level of the defect's own for more electrons, so such a state isn't ruled out."]}, "run_times": ["HSE06 single point, with a search for lower states, in our DFT code, 2 runs (60 atoms): 240 to 396 s each on 8 vCPUs (AMD EPYC, Intel Xeon).", "HSE06 relaxation, with a search for lower states, in our DFT code, 5 runs (60 atoms): 192 to 1,696 s each on 8 vCPUs (AMD EPYC, Intel Xeon).", "HSE06 band edges of the host in our DFT code (5 atoms): 8 s on 16 vCPUs (AMD EPYC).", "HSE06 relaxation of the host's own cell in our DFT code (5 atoms): 46 s on 8 vCPUs (Intel Xeon).", "HSE06 band edges of the host in our DFT code (5 atoms): 23 s on 8 vCPUs (Intel Xeon).", "DD-RSH-CAM single point, with a search for lower states, in our DFT code, 2 runs (60 atoms): 433 to 495 s each on 8 vCPUs (AMD EPYC, Intel Xeon).", "DD-RSH-CAM relaxation, with a search for lower states, in our DFT code, 5 runs (60 atoms): 430 to 1,612 s each on 8 vCPUs (AMD EPYC, Intel Xeon).", "DD-RSH-CAM band edges of the host in our DFT code (5 atoms): 13 s on 16 vCPUs (AMD EPYC).", "DD-RSH-CAM relaxation of the host's own cell in our DFT code (5 atoms): 74 s on 8 vCPUs (Intel Xeon).", "DD-RSH-CAM band edges of the host in our DFT code (5 atoms): 29 s on 8 vCPUs (AMD EPYC).", "HSE06 single point of a reference in our DFT code, 2 runs (1 to 2 atoms): 19 to 37 s each on 8 vCPUs (AMD EPYC).", "r²SCAN single point, with a search for lower states, in our DFT code, 3 runs (60 atoms): 33 to 57 s each on 8 vCPUs (AMD EPYC, Intel Xeon).", "r²SCAN single point of a reference in our DFT code, 2 runs (1 to 2 atoms): 4 to 6 s each on 8 vCPUs (AMD EPYC)."]}